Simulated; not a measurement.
{"material": "amorphous SiO₂/largely crystalline HfO₂ with an oxide layer of 75% Dy and 25% Ge", "family": "dipole layers between amorphous silica and largely crystalline hafnia", "design": {"dopant": "Ge", "codopant": "Dy", "share": 75}, "added_cations_1e14_per_cm2": {"Dy": 5.44, "Ge": 1.81}, "method": "Learned potentials made this structure. NEP89 quenched the two films, and PET-MAD relaxed them, and then, with every mass set to 25 u, melted the middle of the stack at 5000 K, held it at 3200 K for 4.5 ps, cooled it to 1400 K in 9 ps and then to 100 K, and relaxed it. r²SCAN in our DFT code at 500 eV (PAW, Γ point, dipole correction) then relaxed it for up to 12 steps, towards 0.12 eV/Å. Atoms tagged 0 stayed where the potentials put them, and those tagged 2 moved as one body. The undoped stacks' and crystalline oxides' values were calculated beforehand in our DFT code, with the same PAW files. A threshold shift is the vacuum step of a blank, which is the same stack with a layer of HfO₂, less this stack's. The learned potential is poor for open 4f shells, so it melted Y in place of Dy, and only the DFT relaxation tells the two apart. There Dy is trivalent, with its 4f electrons held in the core, so their levels are left out of the gap.", "check_against_measurements": "This method missed its check: for six elements, differences between mean shifts were 0.32 V off, where 0.25 was allowed and predicting no change gives 0.44. That supports a large change's direction, and not its size. The other quantities are unchecked. Measured with Dy alone, in other stacks: about −0.25 V from a 1 nm cap, of which an unknown share reached the interface (Van Elshocht et al., Journal of Vacuum Science and Technology B 27, 209, 2009). No measured shift was compared for Ge.", "limits": "There is no silicon channel, gate metal or fixed charge, and the layer was put at the interface by hand. The potentials have no explicit long-range electrostatics. PET-MAD's energies favour large dipoles more than r²SCAN's do, so it probably exaggerates differences between layers. The slab's free faces can set its gap. The melt's height is fixed by an assumed volume for each oxide, which the added thickness mostly repeats.", "note": "This is one small glass. Its step scatters from glass to glass by 0.6 to 1.2 V, depending on the layer, so only the mean of many is a prediction. A state's shares are as our DFT code divides it among the atoms, and another division would give other shares.", "caution": "Some of these results are doubtful; see the notes after them.", "zero_of_the_shifts": "The blank only adds HfO₂ to HfO₂, which should shift nothing, yet its vacuum step lies 0.26 ± 0.05 V from that of the stack with no layer, for an unknown cause. So the zero of these shifts is unsure by about that much, and those from the blank were mostly more negative than the measured ones.", "threshold_shift_of_all_cells_V": {"mean": -0.312, "standard_error": 0.073, "cells": 125, "mean_from_the_stack_with_no_layer": -0.043}, "r2SCAN": {"vacuum_step_hafnia_less_silica_eV": -1.002, "slab_gap_eV": 3.915, "highest_filled_state_shares": {"O": 0.95, "Si": 0.0, "Hf": 0.03, "Dy": 0.02, "Ge": 0.0}, "lowest_empty_state_shares": {"O": 0.56, "Si": 0.01, "Hf": 0.25, "Dy": 0.1, "Ge": 0.08}, "threshold_shift_V": 0.455, "largest_force_left_eV_per_angstrom": 0.064, "dopants": {"Dy": {"effective_coordination_number": 4.59, "oxygen_bond_angstrom": 2.237, "share_of_its_oxygens_on_Si": 0.24, "share_of_its_oxygens_on_Hf": 0.8}, "Ge": {"effective_coordination_number": 3.97, "oxygen_bond_angstrom": 1.769, "share_of_its_oxygens_on_Si": 0.0, "share_of_its_oxygens_on_Hf": 0.88}}, "Si_O_Si_bridges": 44, "oxygens_on_one_Si": 8, "O_O_bonds": 0}, "structure_from_the_learned_potentials": {"cell_angstrom": [10.5, 10.5, 29.0], "elements": "O O Si Si O O O O O Si O O O Si Si Si O O Si O Si O O Si O Si O Si O O O O O O O Si Si O Si O Si Si Si O O O Si Si O Si O O O O Si O O Si O O O O O O Si O O O O O Si O Hf O O O O Hf Hf Hf O O O O O Hf O Hf O Hf O O O O Hf Hf O O Hf O O O Hf Hf Hf O O O O Hf O O Hf O O Hf Hf O O O O O O O O Hf O Hf O O O O Hf O O O Hf Hf O Hf O O Hf O Dy Dy O O Dy O O O O O Ge O Dy O O O O Dy Dy Ge O", "tags": "010111000101001111101011001110110110000000100001010000011011101101010011221212221111212121112222121211121222112221121122122111121112122122211212111111111111111111111", "positions_angstrom": [[4.548, 9.423, 6.22], [9.932, 3.69, 9.126], [1.286, 8.733, 8.829], [0.751, 2.838, 9.499], [0.9, 1.558, 17.854], [5.498, 8.929, 13.206], [8.358, 1.677, 8.39], [8.595, 7.397, 7.684], [8.01, 4.345, 7.495], [4.9, 6.248, 10.149], [7.079, 8.586, 5.73], [0.483, 2.235, 10.928], [4.397, 6.359, 8.607], [4.321, 5.8, 7.11], [4.452, 8.118, 12.294], [2.389, 10.17, 11.324], [8.842, 8.526, 10.166], [8.69, 3.564, 14.759], [9.205, 3.617, 13.22], [0.946, 1.65, 8.372], [9.32, 7.292, 9.203], [2.76, 8.645, 8.142], [5.904, 1.272, 9.64], [3.063, 4.034, 10.994], [8.089, 6.135, 5.504], [7.242, 4.876, 6.151], [9.51, 0.132, 11.34], [4.317, 1.704, 9.715], [3.093, 9.0, 12.181], [6.336, 0.711, 5.248], [4.977, 7.737, 10.801], [3.663, 5.498, 10.856], [6.229, 2.314, 7.288], [7.859, 9.36, 12.721], [0.035, 4.537, 13.156], [0.662, 1.818, 6.762], [0.393, 9.435, 6.154], [3.767, 2.085, 8.222], [6.037, 2.273, 5.69], [2.039, 2.406, 6.186], [8.977, 3.139, 7.959], [6.831, 1.205, 8.288], [0.021, 1.161, 11.993], [0.237, 0.528, 5.855], [6.647, 10.227, 7.667], [4.456, 2.57, 5.549], [3.451, 2.866, 6.805], [9.116, 9.086, 11.697], [1.895, 8.942, 5.713], [1.536, 4.346, 13.742], [9.952, 2.892, 6.676], [6.951, 3.549, 5.178], [3.434, 4.455, 7.087], [9.718, 8.455, 5.561], [8.378, 7.651, 6.096], [4.256, 2.973, 10.715], [1.996, 3.825, 9.777], [3.227, 8.516, 6.568], [10.22, 8.242, 12.494], [9.676, 2.033, 13.085], [3.463, 0.545, 10.465], [3.613, 6.975, 6.24], [6.324, 2.114, 15.187], [6.301, 5.463, 10.468], [6.135, 9.835, 6.17], [8.808, 6.02, 10.128], [0.512, 7.299, 9.006], [7.492, 6.655, 12.528], [0.296, 9.447, 7.768], [5.799, 5.492, 6.544], [7.721, 5.624, 11.302], [1.411, 9.509, 10.219], [1.54, 0.102, 22.292], [5.374, 8.856, 21.813], [8.728, 8.243, 17.825], [0.171, 0.106, 23.765], [0.862, 7.014, 19.735], [9.376, 1.852, 23.392], [1.539, 7.102, 22.291], [9.376, 8.851, 23.395], [0.313, 7.12, 16.607], [3.657, 0.262, 16.615], [4.312, 1.223, 13.511], [6.574, 7.325, 20.175], [5.42, 7.105, 23.771], [4.703, 8.956, 16.507], [8.231, 0.102, 23.82], [7.302, 7.85, 14.151], [2.651, 1.852, 22.008], [1.845, 7.368, 17.931], [3.494, 8.618, 18.478], [6.542, 0.056, 20.211], [0.172, 7.105, 23.765], [8.231, 3.603, 23.819], [4.124, 8.851, 23.396], [6.788, 7.102, 22.297], [2.01, 5.244, 18.055], [0.124, 5.358, 21.808], [10.365, 1.459, 19.681], [7.899, 1.853, 22.008], [4.554, 4.383, 15.257], [3.063, 7.62, 16.142], [8.868, 6.429, 17.001], [1.539, 3.602, 22.291], [2.463, 0.158, 18.394], [8.231, 7.102, 23.822], [5.42, 0.104, 23.769], [7.9, 5.353, 22.008], [9.568, 3.261, 19.63], [5.509, 1.799, 19.617], [7.902, 8.852, 22.009], [5.42, 3.604, 23.771], [4.123, 5.352, 23.397], [9.95, 4.646, 17.318], [1.736, 3.816, 20.13], [4.124, 1.851, 23.398], [9.816, 9.681, 16.824], [8.776, 0.973, 16.408], [0.125, 8.857, 21.808], [5.373, 5.357, 21.814], [8.815, 6.079, 19.262], [0.171, 3.604, 23.763], [2.979, 3.603, 23.819], [4.142, 6.758, 13.091], [1.015, 9.252, 18.027], [0.023, 4.949, 19.337], [6.538, 3.543, 20.145], [6.789, 0.101, 22.297], [3.854, 2.751, 18.674], [6.413, 1.603, 17.858], [4.498, 5.418, 19.156], [2.979, 0.102, 23.82], [3.864, 6.215, 14.917], [0.124, 1.857, 21.806], [2.653, 8.853, 22.005], [9.307, 10.43, 19.161], [9.376, 5.352, 23.393], [6.788, 3.603, 22.297], [5.373, 1.858, 21.813], [6.503, 5.418, 19.424], [1.494, 0.336, 20.188], [2.978, 7.102, 23.818], [5.264, 9.034, 19.7], [2.651, 5.353, 22.006], [0.542, 7.999, 14.443], [10.325, 2.797, 16.258], [7.015, 5.251, 17.52], [2.5, 3.878, 12.51], [6.748, 4.355, 15.59], [8.169, 4.185, 12.075], [0.661, 9.86, 15.419], [1.432, 0.448, 12.404], [6.015, 8.899, 17.904], [8.909, 8.506, 15.242], [7.006, 0.976, 16.377], [1.621, 3.182, 14.912], [3.785, 2.129, 15.23], [4.121, 0.276, 19.596], [6.358, 10.05, 15.492], [5.554, 7.386, 15.37], [7.949, 6.146, 15.21], [6.213, 0.479, 13.356], [9.307, 8.321, 19.896], [3.134, 4.302, 19.076], [1.91, 5.802, 14.356]]}, "structure_after_r2SCAN": {"cell_angstrom": [10.5, 10.5, 29.0], "elements": "O O Si Si O O O O O Si O O O Si Si Si O O Si O Si O O Si O Si O Si O O O O O O O Si Si O Si O Si Si Si O O O Si Si O Si O O O O Si O O Si O O O O O O Si O O O O O Si O Hf O O O O Hf Hf Hf O O O O O Hf O Hf O Hf O O O O Hf Hf O O Hf O O O Hf Hf Hf O O O O Hf O O Hf O O Hf Hf O O O O O O O O Hf O Hf O O O O Hf O O O Hf Hf O Hf O O Hf O Dy Dy O O Dy O O O O O Ge O Dy O O O O Dy Dy Ge O", "tags": "010111000101001111101011001110110110000000100001010000011011101101010011221212221111212121112222121211121222112221121122122111121112122122211212111111111111111111111", "positions_angstrom": [[4.548, 9.423, 6.22], [9.915, 3.655, 9.158], [1.286, 8.733, 8.829], [0.8, 2.883, 9.459], [1.083, 1.732, 17.507], [5.511, 9.09, 13.055], [8.358, 1.677, 8.39], [8.595, 7.397, 7.684], [8.01, 4.345, 7.495], [4.906, 6.323, 10.126], [7.079, 8.586, 5.73], [0.741, 2.28, 10.914], [4.397, 6.359, 8.607], [4.321, 5.8, 7.11], [4.498, 8.207, 12.192], [2.392, 10.192, 11.316], [8.836, 8.614, 10.024], [8.796, 3.724, 14.616], [9.246, 3.732, 13.067], [0.946, 1.65, 8.372], [9.334, 7.326, 9.166], [2.76, 8.645, 8.142], [5.911, 1.275, 9.65], [3.078, 4.11, 10.866], [8.089, 6.135, 5.504], [7.242, 4.876, 6.151], [9.58, 0.261, 11.12], [4.32, 1.718, 9.706], [3.058, 8.988, 12.176], [6.336, 0.711, 5.248], [4.966, 7.854, 10.675], [3.658, 5.583, 10.821], [6.229, 2.314, 7.288], [7.883, 9.534, 12.495], [0.081, 4.634, 12.911], [0.662, 1.818, 6.762], [0.393, 9.435, 6.154], [3.767, 2.085, 8.222], [6.037, 2.273, 5.69], [2.039, 2.406, 6.186], [8.977, 3.139, 7.959], [6.831, 1.205, 8.288], [0.066, 1.232, 11.898], [0.237, 0.528, 5.855], [6.647, 10.227, 7.667], [4.456, 2.57, 5.549], [3.451, 2.866, 6.805], [9.149, 9.227, 11.513], [1.895, 8.942, 5.713], [1.569, 4.486, 13.541], [9.952, 2.892, 6.676], [6.951, 3.549, 5.178], [3.434, 4.455, 7.087], [9.718, 8.455, 5.561], [8.378, 7.651, 6.096], [4.276, 3.048, 10.612], [2.018, 3.933, 9.634], [3.227, 8.516, 6.568], [10.241, 8.375, 12.303], [9.654, 2.136, 12.901], [3.479, 0.56, 10.465], [3.613, 6.975, 6.24], [6.442, 2.271, 14.695], [6.294, 5.526, 10.409], [6.135, 9.835, 6.17], [8.826, 6.06, 10.065], [0.512, 7.299, 9.006], [7.486, 6.844, 12.337], [0.296, 9.447, 7.768], [5.799, 5.492, 6.544], [7.715, 5.725, 11.216], [1.435, 9.533, 10.194], [1.73, 0.326, 21.875], [5.565, 9.08, 21.396], [8.856, 8.431, 17.504], [0.362, 0.33, 23.348], [1.054, 7.215, 19.366], [9.568, 2.076, 22.975], [1.73, 7.326, 21.874], [9.568, 9.074, 22.978], [0.466, 7.364, 16.264], [3.79, 0.485, 16.237], [4.307, 1.294, 13.19], [6.766, 7.562, 19.76], [5.61, 7.329, 23.354], [4.829, 9.176, 16.118], [8.422, 0.326, 23.403], [7.385, 8.051, 13.955], [2.842, 2.076, 21.591], [2.004, 7.614, 17.556], [3.698, 8.808, 18.062], [6.733, 0.303, 19.786], [0.363, 7.329, 23.348], [8.422, 3.826, 23.402], [4.315, 9.074, 22.979], [6.979, 7.326, 21.88], [2.254, 5.497, 17.592], [0.315, 5.582, 21.391], [10.541, 1.64, 19.306], [8.09, 2.076, 21.592], [4.617, 4.498, 15.055], [3.106, 7.92, 15.712], [9.023, 6.649, 16.617], [1.73, 3.826, 21.874], [2.625, 0.36, 18.005], [8.422, 7.325, 23.405], [5.611, 0.328, 23.352], [8.091, 5.577, 21.591], [9.784, 3.444, 19.111], [5.683, 2.024, 19.186], [8.093, 9.075, 21.592], [5.611, 3.828, 23.354], [4.314, 5.575, 22.98], [10.155, 4.932, 16.942], [1.933, 4.071, 19.708], [4.315, 2.075, 22.981], [9.918, 9.892, 16.524], [8.88, 1.161, 16.074], [0.316, 9.08, 21.391], [5.564, 5.581, 21.397], [9.004, 6.284, 18.919], [0.362, 3.827, 23.346], [3.17, 3.827, 23.402], [4.337, 6.797, 12.936], [1.166, 9.458, 17.7], [0.203, 5.179, 18.935], [6.732, 3.747, 19.742], [6.98, 0.325, 21.88], [4.018, 2.968, 18.273], [6.516, 1.916, 17.375], [4.698, 5.63, 18.736], [3.17, 0.326, 23.403], [3.929, 6.334, 14.744], [0.315, 2.081, 21.389], [2.844, 9.076, 21.588], [9.487, 10.618, 18.771], [9.566, 5.576, 22.976], [6.979, 3.826, 21.88], [5.564, 2.081, 21.396], [6.686, 5.635, 19.07], [1.687, 0.548, 19.805], [3.169, 7.326, 23.401], [5.469, 9.27, 19.276], [2.842, 5.576, 21.59], [0.774, 8.264, 14.168], [10.407, 2.987, 16.057], [7.212, 5.44, 17.192], [2.548, 3.906, 12.381], [6.823, 4.533, 15.303], [8.134, 4.299, 12.005], [0.756, 10.13, 15.132], [1.404, 0.429, 12.395], [6.19, 9.239, 17.48], [9.04, 8.656, 14.981], [7.121, 1.186, 15.938], [1.648, 3.342, 14.718], [3.811, 2.305, 14.872], [4.31, 0.493, 19.174], [6.495, 10.227, 15.098], [5.652, 7.483, 15.185], [8.05, 6.304, 14.878], [6.245, 0.669, 12.991], [9.487, 8.492, 19.534], [3.324, 4.532, 18.637], [1.997, 5.946, 14.09]]}, "notes_on_the_results": {"known_limit": "Where our DFT code holds a lanthanide's 4f shell in the core, it uses pslibrary's PAW files with an added f projector. That projector was set by agreement with VASP, so a repeat in VASP isn't wholly independent. "}, "run_times": ["melt and quench of 2 cells with the learned potential PET-MAD, 64 runs (165 atoms): 2,456 to 5,057 s each on 4 vCPUs (AMD EPYC, Intel Xeon).", "r²SCAN relaxation in our DFT code, 128 runs (165 atoms): 150 to 1,393 s each on 16 vCPUs (AMD EPYC, Intel Xeon).", "HSE06 single point in our DFT code, 3 runs (165 atoms): 461 to 1,679 s each on 16 vCPUs (AMD EPYC, Intel Xeon)."]}